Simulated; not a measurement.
{"material": "TiSb₂ on SiGe(110)", "family": "metallic compounds on silicon and germanium", "design": {"semiconductor": "SiGe", "face": "(110)", "contact": "TiSb2"}, "name": "TiSb₂ on SiGe(110)", "semiconductor": "SiGe", "semiconductor_face": "(110)", "contact": "TiSb2", "contact_structure": "relaxed from COD 8100156", "contact_space_group": "I4/mcm", "spin": "none, so any magnetic order is left out", "terminating_element": null, "segregated_element": null, "method": "Periodic cells of alternating semiconductor and contact, each with two interfaces and its own orientation of the contact, which takes the strain. The learned potential PET-MAD chose each cell's endings and arrangement. Our DFT code then relaxed all but the semiconductor's middle in r²SCAN (PAW, 480 eV). A barrier joins r²SCAN's Fermi level to the bulk's HSE06 band edges through the electrostatic potential in that middle, with spin–orbit coupling in the valence edge. It and the interface energy are means of the cell's two interfaces. The interface energy is against the bulk semiconductor and the strained contact, whose strain energy is the learned potential's, at the chemical potentials given, which are in the middle of any range that is left free, and against the pure element for any added atoms. That with no reservoir has each cell at the potentials that favour it least, of those that the two crystals allow. A relaxation has settled once its forces are under 0.12 eV/Å and the next step promises under 0.03 eV, or once they are under 0.35 eV/Å and two steps have gained under 0.03 eV.", "check_against_measurements": {"summary": "This method failed its comparison with measurements on such contacts. Against published barriers of 12 compound contacts on Si and Ge, half of them sputtered nitrides and most with one reading, it was 0.30 eV off (root mean square). The difference between two contacts was 0.36 eV off, which is worse than the 0.26 eV of predicting none, and had the right sign in only 7 of 18 pairs that differ by 0.2 eV or more. Three of the nitrides, including the worst miss, had an amorphous layer at the interface, which the calculation lacks, but it fails without them too. SiGe and interface energies are unchecked. So these values are this method's, and aren't known to be a real contact's.", "properties": {}}, "notes": ["every interface is clean and at 0 K; the search lets the outer 3 to 4 Å of each crystal mix, which for a reactive metal can take up most or all of the contact, as that may be only 11 Å thick", "the search is short and can miss the lowest arrangement, and the barriers have no image lowering or band bending", "the k-mesh is shifted to leave out the zone's centre, so states at a band's very edge aren't sampled; a negative barrier means that the Fermi level lies in the band, and its size is rough", "VASP supplied the band edges' small steps from the k-mesh to the true extrema, and the spin–orbit shift", "SiGe is an ordered crystal, which stands for the alloy with equal parts"], "electron_barrier_eV": 0.67, "hole_barrier_eV": 0.37, "hse06_band_gap_eV": 1.03, "interface_energy_J_per_m2": 0.96, "interface_energy_with_no_reservoir_J_per_m2": 1.07, "values_are": "means over the cells", "cells_without_a_result": 0, "barrier_standard_error_eV": 0.08, "barrier_standard_error_is": "from the 0.14 eV by which such a contact's cells usually scatter", "chemical_potentials_against_the_elements_eV": {"Si": 0.01, "Ge": 0.01, "Ti": -0.64, "Sb": -0.31}, "cells": [{"contact_face": "(112)", "contact_strains_percent": [3.5, -0.1], "area_angstrom2": 108.7, "formula": "Ge65Sb40Si65Ti22", "electron_barrier_eV": 0.68, "hole_barrier_eV": 0.35, "interface_energy_J_per_m2": 0.94, "k_mesh": [6, 2, 1], "largest_force_eV_per_angstrom": 0.104, "relaxation_settled": true, "thickest_mixed_layer_angstrom": 0.0, "contact_atoms": 62, "contact_atoms_over_3.6_angstrom_from_the_semiconductors": 36, "structure_from_the_learned_potential": {"lattice_angstrom": [[0.0, 5.545, 0.0], [-19.603, 0.0, 0.0], [-4.038, 1.741, 38.422]], "species": ["Sb", "Sb", "Sb", "Sb", "Ti", "Ti", "Ti", "Ti", "Sb", "Sb", "Sb", "Sb", "Ti", "Sb", "Sb", "Ti", "Ti", "Ti", "Sb", "Sb", "Sb", "Sb", "Ti", "Si", "Ge", "Si", "Si", "Si", "Ge", "Si", "Ge", "Ge", "Ge", "Ge", "Si", "Si", "Ge", "Ge", "Ge", "Ge", "Si", "Si", "Si", "Si", "Si", "Si", "Si", "Ge", "Si", "Ge", "Ge", "Ge", "Ge", "Si", "Si", "Si", "Si", "Si", "Ge", "Ge", "Ge", "Ge", "Ge", "Si", "Si", "Si", "Si", "Si", "Ge", "Ge", "Ge", "Ge", "Ge", "Si", "Si", "Si", "Si", "Si", "Ge", "Ge", "Ge", "Ge", "Ge", "Si", "Si", "Si", "Si", "Si", "Ge", "Ge", "Ge", "Ge", "Ge", "Si", "Si", "Si", "Si", "Si", "Ge", "Ge", "Ge", "Ge", "Ge", "Si", "Si", "Si", "Si", "Si", "Ge", "Ge", "Ge", "Ge", "Ge", "Si", "Si", "Si", "Si", "Si", "Ge", "Ge", "Ge", "Ge", "Ge", "Ge", "Ge", "Ge", "Ge", "Si", "Si", "Si", "Ge", "Si", "Si", "Ge", "Ge", "Si", "Si", "Si", "Si", "Ge", "Ge", "Si", "Ge", "Ge", "Ge", "Ge", "Si", "Si", "Ge", "Si", "Si", "Ge", "Si", "Ti", "Sb", "Sb", "Sb", "Sb", "Ti", "Ti", "Ti", "Sb", "Sb", "Ti", "Sb", "Sb", "Sb", "Sb", "Ti", "Ti", "Ti", "Ti", "Sb", "Sb", "Sb", "Sb", "Sb", "Sb", "Sb", "Sb", "Sb", "Sb", "Sb", "Sb", "Ti", "Ti", "Ti", "Ti", "Sb", "Sb", "Sb", "Sb"], "cartesian_positions_angstrom": [[-11.174, 1.087, -16.835], [-4.323, 1.1, -16.816], [-14.149, 1.109, -16.722], [-1.351, 1.112, -16.691], [-10.183, 3.857, -16.89], [-5.321, 3.868, -16.872], [-15.141, 3.87, -16.647], [-0.368, 3.865, -16.627], [-17.55, 2.344, -15.799], [-7.755, 2.316, -15.861], [-12.704, 3.836, -15.12], [-2.786, 3.844, -15.093], [-10.308, 2.361, -14.421], [-9.455, 5.164, -14.469], [-6.074, 5.191, -14.466], [-5.205, 2.399, -14.392], [-15.027, 2.308, -14.191], [-0.437, 2.318, -14.111], [-19.019, 5.198, -14.091], [-16.088, 5.195, -14.088], [-3.004, 0.778, -13.517], [-12.518, 0.753, -13.534], [-7.78, 1.321, -13.127], [-17.674, 2.418, -12.02], [-3.763, 4.239, -11.774], [-9.734, 2.907, -11.907], [-13.726, 2.684, -11.835], [-5.898, 2.911, -11.894], [-15.806, 3.94, -11.752], [-1.891, 2.697, -11.809], [-19.442, 4.006, -11.716], [-7.816, 4.432, -11.783], [-11.853, 4.241, -11.749], [-17.637, 1.298, -9.879], [-3.928, 5.58, -9.785], [-15.68, 5.46, -9.857], [-9.804, 1.501, -9.878], [-5.854, 1.496, -9.875], [-13.738, 1.351, -9.829], [-1.932, 1.368, -9.805], [-19.602, 5.486, -9.819], [-11.732, 5.584, -9.771], [-7.832, 0.128, -9.761], [-17.634, 2.718, -7.902], [-13.72, 2.752, -7.864], [-1.958, 2.761, -7.847], [-5.879, 2.813, -7.863], [-3.912, 4.178, -7.833], [-9.792, 2.812, -7.863], [-15.682, 4.123, -7.862], [-19.588, 4.118, -7.85], [-7.834, 4.213, -7.838], [-11.76, 4.171, -7.832], [-11.762, 0.009, -5.873], [-7.84, 0.021, -5.866], [-3.92, 0.012, -5.872], [0.01, -0.012, -5.894], [-15.685, -0.014, -5.899], [-13.725, 1.384, -5.887], [-9.799, 1.405, -5.9], [-5.878, 1.407, -5.899], [-1.95, 1.381, -5.881], [-17.636, 1.38, -5.898], [-9.802, 2.772, -3.921], [-5.881, 2.772, -3.921], [-1.96, 2.772, -3.921], [-17.643, 2.772, -3.921], [-13.722, 2.772, -3.921], [-11.762, 4.158, -3.921], [-7.841, 4.158, -3.921], [-3.921, 4.158, -3.921], [0.0, 4.158, -3.921], [-15.682, 4.158, -3.921], [-7.841, 0.0, -1.96], [-3.921, 0.0, -1.96], [0.0, 0.0, -1.96], [-15.682, 0.0, -1.96], [-11.762, 0.0, -1.96], [-9.802, 1.386, -1.96], [-5.881, 1.386, -1.96], [-1.96, 1.386, -1.96], [-17.643, 1.386, -1.96], [-13.722, 1.386, -1.96], [-5.881, 2.772, 0.0], [-1.96, 2.772, 0.0], [-17.643, 2.772, 0.0], [-13.722, 2.772, 0.0], [-9.802, 2.772, 0.0], [-7.841, 4.158, 0.0], [-3.921, 4.158, 0.0], [0.0, 4.158, 0.0], [-15.682, 4.158, 0.0], [-11.762, 4.158, 0.0], [-3.921, 0.0, 1.96], [0.0, 0.0, 1.96], [-15.682, 0.0, 1.96], [-11.762, 0.0, 1.96], [-7.841, 0.0, 1.96], [-5.881, 1.386, 1.96], [-1.96, 1.386, 1.96], [-17.643, 1.386, 1.96], [-13.722, 1.386, 1.96], [-9.802, 1.386, 1.96], [-1.96, 2.772, 3.921], [-17.643, 2.772, 3.921], [-13.722, 2.772, 3.921], [-9.802, 2.772, 3.921], [-5.881, 2.772, 3.921], [-3.921, 4.158, 3.921], [0.0, 4.158, 3.921], [-15.682, 4.158, 3.921], [-11.762, 4.158, 3.921], [-7.841, 4.158, 3.921], [-0.004, -0.018, 5.898], [-15.68, 0.004, 5.882], [-11.766, 0.007, 5.895], [-7.852, 0.003, 5.881], [-3.925, -0.02, 5.898], [-1.963, 1.368, 5.873], [-17.644, 1.377, 5.874], [-13.719, 1.401, 5.899], [-9.81, 1.401, 5.899], [-5.884, 1.376, 5.874], [-3.924, 4.115, 7.857], [-19.612, 4.116, 7.855], [-7.848, 4.17, 7.847], [-15.684, 4.173, 7.849], [-1.968, 2.718, 7.851], [-5.892, 2.753, 7.836], [-9.816, 2.807, 7.862], [-11.769, 4.209, 7.893], [-13.722, 2.806, 7.864], [-17.644, 2.758, 7.836], [-1.968, 1.252, 9.78], [-5.876, 1.347, 9.779], [-7.876, 5.567, 9.81], [-15.667, 5.575, 9.812], [-3.95, 5.43, 9.87], [-19.593, 5.429, 9.869], [-9.814, 1.454, 9.844], [-13.725, 1.464, 9.854], [-11.772, 0.083, 9.869], [-17.668, 1.349, 9.775], [-15.666, 4.221, 11.785], [-0.039, 4.017, 11.868], [-7.887, 4.211, 11.784], [-1.976, 2.497, 11.812], [-6.008, 2.671, 11.781], [-3.905, 4.021, 11.87], [-9.957, 2.951, 11.771], [-13.586, 2.979, 11.779], [-11.756, 4.539, 12.004], [-17.541, 2.674, 11.771], [-1.977, 0.156, 13.132], [-6.72, 0.714, 13.522], [-16.853, 0.721, 13.52], [-10.318, 1.794, 14.072], [-13.269, 1.794, 14.069], [-14.311, 4.671, 14.176], [-9.283, 4.671, 14.162], [-19.051, 4.631, 14.434], [-0.307, 1.83, 14.475], [-3.672, 1.819, 14.477], [-4.534, 4.619, 14.434], [-6.927, 3.153, 15.114], [-16.655, 3.156, 15.115], [-1.99, 4.682, 15.871], [-11.788, 4.64, 15.798], [-9.374, 3.124, 16.643], [-14.206, 3.122, 16.641], [-19.163, 3.135, 16.895], [-4.427, 3.132, 16.899], [-8.388, 0.338, 16.708], [-15.193, 0.339, 16.706], [-18.168, 0.358, 16.835], [-5.417, 0.355, 16.838], [-11.787, 1.555, 17.367], [-1.994, 1.562, 17.56], [-6.901, 3.135, 18.475], [-16.674, 3.137, 18.459], [-3.448, 4.343, 19.341], [-13.242, 4.391, 19.085], [-10.33, 4.391, 19.095], [-0.536, 4.34, 19.338], [-9.361, 1.622, 19.134], [-19.163, 1.564, 19.293], [-4.423, 1.566, 19.304], [-14.218, 1.622, 19.126], [-6.879, 5.602, 19.97], [-16.702, 5.597, 19.961], [-1.993, 1.628, 21.056], [-11.785, 1.632, 20.87]]}, "structure_relaxed_in_r2scan": {"lattice_angstrom": [[0.0, 5.545, 0.0], [-19.603, 0.0, 0.0], [-4.079, 1.667, 38.234]], "species": ["Sb", "Sb", "Sb", "Sb", "Ti", "Ti", "Ti", "Ti", "Sb", "Sb", "Sb", "Sb", "Ti", "Sb", "Sb", "Ti", "Ti", "Ti", "Sb", "Sb", "Sb", "Sb", "Ti", "Si", "Ge", "Si", "Si", "Si", "Ge", "Si", "Ge", "Ge", "Ge", "Ge", "Si", "Si", "Ge", "Ge", "Ge", "Ge", "Si", "Si", "Si", "Si", "Si", "Si", "Si", "Ge", "Si", "Ge", "Ge", "Ge", "Ge", "Si", "Si", "Si", "Si", "Si", "Ge", "Ge", "Ge", "Ge", "Ge", "Si", "Si", "Si", "Si", "Si", "Ge", "Ge", "Ge", "Ge", "Ge", "Si", "Si", "Si", "Si", "Si", "Ge", "Ge", "Ge", "Ge", "Ge", "Si", "Si", "Si", "Si", "Si", "Ge", "Ge", "Ge", "Ge", "Ge", "Si", "Si", "Si", "Si", "Si", "Ge", "Ge", "Ge", "Ge", "Ge", "Si", "Si", "Si", "Si", "Si", "Ge", "Ge", "Ge", "Ge", "Ge", "Si", "Si", "Si", "Si", "Si", "Ge", "Ge", "Ge", "Ge", "Ge", "Ge", "Ge", "Ge", "Ge", "Si", "Si", "Si", "Ge", "Si", "Si", "Ge", "Ge", "Si", "Si", "Si", "Si", "Ge", "Ge", "Si", "Ge", "Ge", "Ge", "Ge", "Si", "Si", "Ge", "Si", "Si", "Ge", "Si", "Ti", "Sb", "Sb", "Sb", "Sb", "Ti", "Ti", "Ti", "Sb", "Sb", "Ti", "Sb", "Sb", "Sb", "Sb", "Ti", "Ti", "Ti", "Ti", "Sb", "Sb", "Sb", "Sb", "Sb", "Sb", "Sb", "Sb", "Sb", "Sb", "Sb", "Sb", "Ti", "Ti", "Ti", "Ti", "Sb", "Sb", "Sb", "Sb"], "cartesian_positions_angstrom": [[-11.134, 1.151, -16.735], [-4.305, 1.197, -16.678], [-14.114, 1.187, -16.642], [-1.292, 1.225, -16.635], [-10.145, 3.931, -16.795], [-5.269, 3.975, -16.715], [-15.09, 3.949, -16.577], [-0.319, 3.975, -16.573], [-17.509, 2.481, -15.754], [-7.721, 2.46, -15.801], [-12.676, 3.902, -15.037], [-2.743, 4.014, -14.965], [-10.298, 2.469, -14.35], [-9.374, 5.217, -14.386], [-6.135, 5.272, -14.324], [-5.182, 2.581, -14.245], [-15.04, 2.42, -14.153], [-0.27, 2.495, -14.108], [-18.972, 5.31, -14.116], [-16.046, 5.274, -14.081], [-2.766, 1.17, -13.638], [-12.546, 0.873, -13.517], [-7.805, 1.36, -12.919], [-17.677, 2.376, -12.069], [-3.922, 4.155, -11.959], [-9.74, 2.936, -11.826], [-13.71, 2.714, -11.783], [-6.0, 2.863, -11.748], [-15.831, 3.936, -11.76], [-1.98, 2.742, -11.689], [-19.47, 3.982, -11.762], [-7.844, 4.436, -11.637], [-11.859, 4.25, -11.772], [-17.656, 1.292, -9.907], [-3.989, 5.503, -9.906], [-15.697, 5.448, -9.854], [-9.824, 1.482, -9.831], [-5.906, 1.421, -9.803], [-13.746, 1.326, -9.826], [-1.97, 1.285, -9.808], [-19.607, 5.445, -9.834], [-11.733, 5.554, -9.765], [-7.879, 0.093, -9.614], [-17.645, 2.691, -7.91], [-13.73, 2.736, -7.86], [-1.984, 2.717, -7.86], [-5.88, 2.795, -7.832], [-3.923, 4.164, -7.887], [-9.82, 2.801, -7.824], [-15.699, 4.101, -7.867], [-19.608, 4.077, -7.866], [-7.854, 4.164, -7.752], [-11.779, 4.165, -7.816], [-11.778, 0.002, -5.865], [-7.842, 0.022, -5.838], [-3.917, -0.013, -5.897], [-0.003, -0.03, -5.909], [-15.691, -0.025, -5.904], [-13.736, 1.378, -5.881], [-9.815, 1.385, -5.882], [-5.87, 1.388, -5.884], [-1.963, 1.371, -5.878], [-17.648, 1.365, -5.9], [-9.802, 2.772, -3.921], [-5.881, 2.772, -3.921], [-1.96, 2.772, -3.921], [-17.643, 2.772, -3.921], [-13.722, 2.772, -3.921], [-11.762, 4.158, -3.921], [-7.841, 4.158, -3.921], [-3.921, 4.158, -3.921], [0.0, 4.158, -3.921], [-15.682, 4.158, -3.921], [-7.841, 0.0, -1.96], [-3.921, 0.0, -1.96], [0.0, 0.0, -1.96], [-15.682, 0.0, -1.96], [-11.762, 0.0, -1.96], [-9.802, 1.386, -1.96], [-5.881, 1.386, -1.96], [-1.96, 1.386, -1.96], [-17.643, 1.386, -1.96], [-13.722, 1.386, -1.96], [-5.881, 2.772, 0.0], [-1.96, 2.772, 0.0], [-17.643, 2.772, 0.0], [-13.722, 2.772, 0.0], [-9.802, 2.772, 0.0], [-7.841, 4.158, 0.0], [-3.921, 4.158, 0.0], [0.0, 4.158, 0.0], [-15.682, 4.158, 0.0], [-11.762, 4.158, 0.0], [-3.921, 0.0, 1.96], [0.0, 0.0, 1.96], [-15.682, 0.0, 1.96], [-11.762, 0.0, 1.96], [-7.841, 0.0, 1.96], [-5.881, 1.386, 1.96], [-1.96, 1.386, 1.96], [-17.643, 1.386, 1.96], [-13.722, 1.386, 1.96], [-9.802, 1.386, 1.96], [-1.96, 2.772, 3.921], [-17.643, 2.772, 3.921], [-13.722, 2.772, 3.921], [-9.802, 2.772, 3.921], [-5.881, 2.772, 3.921], [-3.921, 4.158, 3.921], [0.0, 4.158, 3.921], [-15.682, 4.158, 3.921], [-11.762, 4.158, 3.921], [-7.841, 4.158, 3.921], [0.002, -0.011, 5.892], [-15.678, 0.008, 5.878], [-11.764, 0.013, 5.894], [-7.849, 0.007, 5.879], [-3.927, -0.012, 5.893], [-1.963, 1.366, 5.856], [-17.64, 1.381, 5.869], [-13.721, 1.406, 5.901], [-9.806, 1.405, 5.902], [-5.888, 1.381, 5.87], [-3.932, 4.12, 7.848], [-19.601, 4.12, 7.846], [-7.846, 4.189, 7.854], [-15.685, 4.189, 7.852], [-1.964, 2.74, 7.805], [-5.896, 2.76, 7.828], [-9.811, 2.821, 7.862], [-11.765, 4.216, 7.89], [-13.72, 2.821, 7.862], [-17.635, 2.761, 7.824], [-1.966, 1.268, 9.699], [-5.867, 1.374, 9.782], [-7.873, 5.586, 9.822], [-15.662, 5.588, 9.818], [-3.944, 5.455, 9.846], [-19.591, 5.456, 9.844], [-9.819, 1.467, 9.846], [-13.716, 1.468, 9.846], [-11.767, 0.075, 9.867], [-17.669, 1.375, 9.775], [-15.66, 4.199, 11.768], [-0.051, 4.022, 11.846], [-7.883, 4.197, 11.773], [-1.969, 2.497, 11.736], [-6.011, 2.678, 11.792], [-3.887, 4.02, 11.85], [-9.984, 2.966, 11.77], [-13.555, 2.97, 11.768], [-11.768, 4.589, 12.035], [-17.532, 2.679, 11.782], [-1.975, 0.138, 12.983], [-6.717, 0.687, 13.522], [-16.838, 0.689, 13.514], [-10.29, 1.766, 14.082], [-13.253, 1.766, 14.078], [-14.276, 4.616, 14.175], [-9.27, 4.614, 14.186], [-19.033, 4.568, 14.417], [-0.361, 1.8, 14.42], [-3.599, 1.791, 14.428], [-4.526, 4.563, 14.421], [-6.894, 3.142, 15.099], [-16.657, 3.144, 15.088], [-1.979, 4.594, 15.89], [-11.771, 4.566, 15.768], [-9.34, 3.096, 16.626], [-14.205, 3.097, 16.606], [-19.149, 3.111, 16.84], [-4.417, 3.112, 16.85], [-8.37, 0.311, 16.686], [-15.181, 0.311, 16.665], [-18.157, 0.344, 16.779], [-5.406, 0.336, 16.798], [-11.771, 1.561, 17.29], [-1.981, 1.532, 17.462], [-6.884, 3.11, 18.473], [-16.67, 3.1, 18.429], [-3.427, 4.338, 19.253], [-13.219, 4.382, 19.035], [-10.321, 4.391, 19.058], [-0.529, 4.337, 19.239], [-9.343, 1.627, 19.113], [-19.146, 1.552, 19.189], [-4.412, 1.561, 19.196], [-14.212, 1.621, 19.078], [-6.866, 5.641, 19.901], [-16.696, 5.617, 19.848], [-1.986, 1.612, 20.982], [-11.778, 1.65, 20.854]]}}, {"contact_face": "(101)", "contact_strains_percent": [2.2, -4.4], "area_angstrom2": 87.0, "formula": "Ge52Sb34Si52Ti20", "electron_barrier_eV": 0.65, "hole_barrier_eV": 0.39, "interface_energy_J_per_m2": 1.02, "k_mesh": [6, 2, 1], "largest_force_eV_per_angstrom": 0.099, "relaxation_settled": true, "thickest_mixed_layer_angstrom": 0.0, "contact_atoms": 54, "contact_atoms_over_3.6_angstrom_from_the_semiconductors": 36, "structure_from_the_learned_potential": {"lattice_angstrom": [[0.0, 5.545, 0.0], [-15.682, 0.0, 0.0], [-1.767, 2.413, 39.108]], "species": ["Sb", "Sb", "Sb", "Ti", "Ti", "Ti", "Sb", "Sb", "Sb", "Sb", "Sb", "Sb", "Ti", "Ti", "Ti", "Sb", "Sb", "Ti", "Ge", "Ge", "Si", "Si", "Si", "Ge", "Si", "Ge", "Ge", "Si", "Ge", "Si", "Si", "Ge", "Ge", "Si", "Si", "Si", "Ge", "Si", "Ge", "Si", "Ge", "Ge", "Si", "Si", "Si", "Si", "Ge", "Ge", "Ge", "Ge", "Si", "Si", "Si", "Si", "Ge", "Ge", "Ge", "Ge", "Si", "Si", "Si", "Si", "Ge", "Ge", "Ge", "Ge", "Si", "Si", "Si", "Si", "Ge", "Ge", "Ge", "Ge", "Si", "Si", "Si", "Si", "Ge", "Ge", "Ge", "Ge", "Si", "Si", "Si", "Si", "Ge", "Ge", "Ge", "Ge", "Si", "Si", "Si", "Si", "Ge", "Ge", "Ge", "Ge", "Ge", "Ge", "Ge", "Ge", "Si", "Si", "Si", "Si", "Si", "Si", "Si", "Ge", "Ge", "Ge", "Si", "Ge", "Ge", "Si", "Ge", "Si", "Ge", "Ge", "Si", "Si", "Sb", "Sb", "Sb", "Ti", "Ti", "Ti", "Ti", "Sb", "Sb", "Sb", "Sb", "Sb", "Ti", "Ti", "Ti", "Sb", "Sb", "Sb", "Sb", "Sb", "Sb", "Ti", "Ti", "Ti", "Sb", "Sb", "Sb", "Sb", "Sb", "Sb", "Ti", "Ti", "Ti", "Sb", "Sb", "Sb"], "cartesian_positions_angstrom": [[-14.642, 4.647, -16.636], [-4.244, 0.943, -16.602], [-9.501, 2.808, -16.44], [-12.289, 2.962, -16.254], [-1.813, 4.879, -16.246], [-7.099, 1.108, -16.154], [-11.501, 0.119, -15.743], [-6.28, 3.846, -15.725], [-1.088, 2.117, -15.741], [-3.691, 3.605, -14.562], [-14.096, 1.919, -14.359], [-9.064, 0.065, -14.214], [-13.528, 4.645, -13.964], [-2.984, 0.868, -13.945], [-8.144, 2.767, -13.902], [-0.55, 5.234, -13.617], [-5.93, 0.936, -13.395], [-11.419, 1.484, -13.3], [-11.639, 4.506, -11.996], [-7.577, 4.47, -11.939], [-2.061, 2.402, -11.889], [-9.779, 2.912, -11.886], [-13.458, 2.76, -11.851], [-3.696, 4.219, -11.801], [-5.768, 2.889, -11.72], [-0.009, 3.732, -11.574], [-9.816, 1.486, -9.898], [-7.846, 0.095, -9.869], [-13.712, 1.342, -9.834], [-11.734, 5.554, -9.834], [-0.002, 5.442, -9.826], [-1.96, 1.3, -9.775], [-5.862, 1.45, -9.776], [-3.938, 5.536, -9.792], [-13.717, 2.75, -7.865], [-1.945, 2.748, -7.852], [-7.848, 4.197, -7.901], [-9.792, 2.783, -7.874], [-11.753, 4.153, -7.871], [-5.89, 2.796, -7.815], [-3.915, 4.144, -7.838], [-15.664, 4.142, -7.815], [-11.754, -0.01, -5.897], [-7.848, 0.0, -5.898], [-3.918, -0.001, -5.884], [0.005, 0.002, -5.874], [-13.709, 1.379, -5.887], [-9.799, 1.397, -5.899], [-5.886, 1.385, -5.874], [-1.957, 1.386, -5.878], [-9.802, 2.772, -3.921], [-5.881, 2.772, -3.921], [-1.96, 2.772, -3.921], [-13.722, 2.772, -3.921], [-11.762, 4.158, -3.921], [-7.841, 4.158, -3.921], [-3.921, 4.158, -3.921], [0.0, 4.158, -3.921], [-7.841, 0.0, -1.96], [-3.921, 0.0, -1.96], [0.0, 0.0, -1.96], [-11.762, 0.0, -1.96], [-9.802, 1.386, -1.96], [-5.881, 1.386, -1.96], [-1.96, 1.386, -1.96], [-13.722, 1.386, -1.96], [-5.881, 2.772, 0.0], [-1.96, 2.772, 0.0], [-13.722, 2.772, 0.0], [-9.802, 2.772, 0.0], [-7.841, 4.158, 0.0], [-3.921, 4.158, 0.0], [0.0, 4.158, 0.0], [-11.762, 4.158, 0.0], [-3.921, 0.0, 1.96], [0.0, 0.0, 1.96], [-11.762, 0.0, 1.96], [-7.841, 0.0, 1.96], [-5.881, 1.386, 1.96], [-1.96, 1.386, 1.96], [-13.722, 1.386, 1.96], [-9.802, 1.386, 1.96], [-1.96, 2.772, 3.921], [-13.722, 2.772, 3.921], [-9.802, 2.772, 3.921], [-5.881, 2.772, 3.921], [-3.921, 4.158, 3.921], [0.0, 4.158, 3.921], [-11.762, 4.158, 3.921], [-7.841, 4.158, 3.921], [0.0, 0.006, 5.868], [-11.754, -0.001, 5.875], [-7.848, -0.016, 5.912], [-3.936, 0.01, 5.874], [-1.966, 1.385, 5.872], [-13.719, 1.381, 5.879], [-9.795, 1.388, 5.909], [-5.892, 1.397, 5.902], [-11.764, 4.13, 7.81], [-15.677, 4.168, 7.82], [-3.921, 4.186, 7.842], [-7.863, 4.132, 7.89], [-1.963, 2.799, 7.808], [-13.722, 2.765, 7.842], [-5.888, 2.772, 7.888], [-9.816, 2.726, 7.926], [-3.887, 0.099, 9.771], [-15.659, 5.592, 9.75], [-11.8, 5.459, 9.787], [-1.896, 1.483, 9.8], [-13.712, 1.394, 9.81], [-5.924, 1.346, 9.838], [-7.861, 5.485, 9.884], [-9.834, 1.301, 9.901], [-3.941, 4.076, 11.553], [-1.812, 3.057, 11.655], [-11.93, 3.988, 11.698], [-5.849, 2.646, 11.845], [-15.575, 4.494, 11.849], [-7.834, 4.23, 11.907], [-13.981, 2.647, 11.901], [-10.237, 2.32, 12.06], [-11.805, 0.498, 13.402], [-1.607, 1.485, 13.675], [-4.708, 5.327, 13.781], [-9.572, 4.161, 13.837], [-4.126, 2.532, 13.963], [-14.713, 0.595, 13.937], [-6.824, 3.371, 14.114], [-8.64, 1.328, 14.162], [-14.026, 3.4, 14.597], [-0.929, 4.801, 15.739], [-11.396, 3.181, 15.74], [-6.108, 1.489, 15.949], [-10.578, 0.397, 16.173], [-0.147, 2.083, 16.288], [-5.238, 4.234, 16.338], [-8.161, 4.262, 16.468], [-2.963, 2.435, 16.641], [-13.417, 0.521, 16.622], [-3.649, 5.644, 18.104], [-14.123, 3.7, 18.022], [-8.9, 1.914, 17.984], [-6.557, 0.229, 18.477], [-1.266, 3.882, 18.46], [-11.721, 2.048, 18.43], [-5.736, 2.982, 18.9], [-0.472, 1.066, 18.917], [-10.945, 4.797, 18.874], [-3.234, 2.865, 20.248], [-13.651, 0.95, 20.225], [-8.499, 4.69, 20.285], [-7.694, 1.886, 20.691], [-2.43, 5.593, 20.702], [-12.866, 3.696, 20.706], [-5.286, 0.195, 21.127], [-15.713, 3.879, 21.128], [-10.515, 2.0, 21.151]]}, "structure_relaxed_in_r2scan": {"lattice_angstrom": [[0.0, 5.545, 0.0], [-15.682, 0.0, 0.0], [-1.676, 2.393, 38.946]], "species": ["Sb", "Sb", "Sb", "Ti", "Ti", "Ti", "Sb", "Sb", "Sb", "Sb", "Sb", "Sb", "Ti", "Ti", "Ti", "Sb", "Sb", "Ti", "Ge", "Ge", "Si", "Si", "Si", "Ge", "Si", "Ge", "Ge", "Si", "Ge", "Si", "Si", "Ge", "Ge", "Si", "Si", "Si", "Ge", "Si", "Ge", "Si", "Ge", "Ge", "Si", "Si", "Si", "Si", "Ge", "Ge", "Ge", "Ge", "Si", "Si", "Si", "Si", "Ge", "Ge", "Ge", "Ge", "Si", "Si", "Si", "Si", "Ge", "Ge", "Ge", "Ge", "Si", "Si", "Si", "Si", "Ge", "Ge", "Ge", "Ge", "Si", "Si", "Si", "Si", "Ge", "Ge", "Ge", "Ge", "Si", "Si", "Si", "Si", "Ge", "Ge", "Ge", "Ge", "Si", "Si", "Si", "Si", "Ge", "Ge", "Ge", "Ge", "Ge", "Ge", "Ge", "Ge", "Si", "Si", "Si", "Si", "Si", "Si", "Si", "Ge", "Ge", "Ge", "Si", "Ge", "Ge", "Si", "Ge", "Si", "Ge", "Ge", "Si", "Si", "Sb", "Sb", "Sb", "Ti", "Ti", "Ti", "Ti", "Sb", "Sb", "Sb", "Sb", "Sb", "Ti", "Ti", "Ti", "Sb", "Sb", "Sb", "Sb", "Sb", "Sb", "Ti", "Ti", "Ti", "Sb", "Sb", "Sb", "Sb", "Sb", "Sb", "Ti", "Ti", "Ti", "Sb", "Sb", "Sb"], "cartesian_positions_angstrom": [[-14.596, 4.566, -16.606], [-4.19, 0.925, -16.587], [-9.479, 2.693, -16.394], [-12.249, 2.831, -16.229], [-1.764, 4.877, -16.235], [-7.041, 1.082, -16.12], [-11.466, -0.022, -15.806], [-6.223, 3.854, -15.637], [-0.997, 2.148, -15.679], [-3.588, 3.598, -14.573], [-13.888, 1.81, -14.14], [-8.91, -0.11, -14.178], [-13.533, 4.569, -13.933], [-2.923, 0.909, -13.944], [-8.024, 2.628, -13.89], [-0.509, 5.268, -13.587], [-5.758, 0.986, -13.443], [-11.191, 1.262, -13.448], [-11.608, 4.481, -11.957], [-7.862, 4.268, -11.787], [-2.122, 2.425, -11.874], [-9.854, 2.792, -11.823], [-13.622, 2.923, -11.75], [-3.767, 4.253, -11.803], [-5.839, 2.952, -11.742], [-0.155, 3.816, -11.471], [-9.841, 1.445, -9.816], [-7.861, 0.088, -9.821], [-13.705, 1.36, -9.861], [-11.747, 5.544, -9.802], [-0.048, 5.524, -9.781], [-2.006, 1.354, -9.748], [-5.89, 1.468, -9.823], [-3.967, 5.564, -9.779], [-13.73, 2.76, -7.872], [-1.962, 2.793, -7.84], [-7.85, 4.199, -7.866], [-9.8, 2.801, -7.843], [-11.774, 4.155, -7.848], [-5.906, 2.787, -7.826], [-3.948, 4.154, -7.84], [-15.669, 4.169, -7.807], [-11.768, -0.0, -5.887], [-7.851, 0.011, -5.882], [-3.929, 0.006, -5.884], [-0.001, 0.012, -5.863], [-13.722, 1.388, -5.891], [-9.807, 1.396, -5.89], [-5.892, 1.39, -5.876], [-1.967, 1.396, -5.884], [-9.802, 2.772, -3.921], [-5.881, 2.772, -3.921], [-1.96, 2.772, -3.921], [-13.722, 2.772, -3.921], [-11.762, 4.158, -3.921], [-7.841, 4.158, -3.921], [-3.921, 4.158, -3.921], [0.0, 4.158, -3.921], [-7.841, 0.0, -1.96], [-3.921, 0.0, -1.96], [0.0, 0.0, -1.96], [-11.762, 0.0, -1.96], [-9.802, 1.386, -1.96], [-5.881, 1.386, -1.96], [-1.96, 1.386, -1.96], [-13.722, 1.386, -1.96], [-5.881, 2.772, 0.0], [-1.96, 2.772, 0.0], [-13.722, 2.772, 0.0], [-9.802, 2.772, 0.0], [-7.841, 4.158, 0.0], [-3.921, 4.158, 0.0], [0.0, 4.158, 0.0], [-11.762, 4.158, 0.0], [-3.921, 0.0, 1.96], [0.0, 0.0, 1.96], [-11.762, 0.0, 1.96], [-7.841, 0.0, 1.96], [-5.881, 1.386, 1.96], [-1.96, 1.386, 1.96], [-13.722, 1.386, 1.96], [-9.802, 1.386, 1.96], [-1.96, 2.772, 3.921], [-13.722, 2.772, 3.921], [-9.802, 2.772, 3.921], [-5.881, 2.772, 3.921], [-3.921, 4.158, 3.921], [0.0, 4.158, 3.921], [-11.762, 4.158, 3.921], [-7.841, 4.158, 3.921], [-0.001, 0.002, 5.869], [-11.756, 0.001, 5.871], [-7.849, -0.014, 5.914], [-3.938, 0.013, 5.874], [-1.969, 1.383, 5.871], [-13.723, 1.381, 5.879], [-9.799, 1.386, 5.908], [-5.896, 1.4, 5.907], [-11.771, 4.134, 7.801], [-15.684, 4.158, 7.816], [-3.925, 4.188, 7.843], [-7.872, 4.13, 7.893], [-1.97, 2.797, 7.806], [-13.721, 2.767, 7.836], [-5.89, 2.78, 7.891], [-9.827, 2.731, 7.915], [-3.902, 0.089, 9.778], [-15.66, 5.583, 9.731], [-11.798, 5.447, 9.783], [-1.901, 1.469, 9.789], [-13.708, 1.385, 9.797], [-5.928, 1.359, 9.846], [-7.862, 5.495, 9.877], [-9.848, 1.309, 9.896], [-3.933, 4.035, 11.538], [-1.783, 3.068, 11.608], [-11.97, 3.984, 11.703], [-5.868, 2.639, 11.859], [-15.566, 4.513, 11.842], [-7.801, 4.309, 11.958], [-14.018, 2.652, 11.872], [-10.322, 2.274, 12.066], [-11.907, 0.524, 13.389], [-1.607, 1.495, 13.618], [-4.749, 5.381, 13.729], [-9.627, 4.245, 13.839], [-4.093, 2.586, 13.907], [-14.774, 0.557, 13.921], [-6.815, 3.39, 14.118], [-8.674, 1.399, 14.002], [-14.101, 3.402, 14.576], [-0.99, 4.823, 15.711], [-11.394, 3.153, 15.657], [-6.133, 1.502, 15.908], [-10.59, 0.4, 16.116], [-0.175, 2.107, 16.26], [-5.216, 4.284, 16.277], [-8.161, 4.338, 16.45], [-2.964, 2.496, 16.598], [-13.445, 0.541, 16.59], [-3.642, 5.689, 18.069], [-14.09, 3.67, 17.927], [-8.86, 1.95, 17.911], [-6.531, 0.273, 18.439], [-1.259, 3.881, 18.402], [-11.686, 2.037, 18.347], [-5.691, 3.015, 18.828], [-0.433, 1.03, 18.828], [-10.879, 4.767, 18.78], [-3.176, 2.831, 20.164], [-13.597, 0.861, 20.103], [-8.453, 4.686, 20.212], [-7.622, 1.879, 20.612], [-2.349, 5.547, 20.619], [-12.798, 3.624, 20.562], [-5.216, 0.207, 21.046], [-15.643, 3.813, 21.01], [-10.444, 1.94, 21.084]]}}, {"contact_face": "(101)", "contact_strains_percent": [3.9, -6.0], "area_angstrom2": 87.0, "formula": "Ge52Sb42Si52Ti22", "electron_barrier_eV": 0.68, "hole_barrier_eV": 0.36, "interface_energy_J_per_m2": 0.9, "rough_electron_barriers_at_the_semiconductors_upper_and_lower_faces_from_the_field_in_its_middle_eV": [0.6, 0.76], "k_mesh": [4, 2, 1], "largest_force_eV_per_angstrom": 0.093, "relaxation_settled": true, "thickest_mixed_layer_angstrom": 0.0, "contact_atoms": 64, "contact_atoms_over_3.6_angstrom_from_the_semiconductors": 46, "structure_from_the_learned_potential": {"lattice_angstrom": [[3.921, 5.545, 0.0], [-11.762, 5.545, 0.0], [-1.605, 2.2, 41.797]], "species": ["Sb", "Sb", "Sb", "Ti", "Ti", "Ti", "Sb", "Sb", "Sb", "Sb", "Sb", "Sb", "Ti", "Ti", "Ti", "Sb", "Sb", "Sb", "Si", "Ge", "Ge", "Si", "Ge", "Si", "Si", "Ge", "Ge", "Ge", "Si", "Si", "Ge", "Si", "Ge", "Si", "Si", "Si", "Si", "Ge", "Si", "Ge", "Ge", "Ge", "Si", "Si", "Si", "Si", "Ge", "Ge", "Ge", "Ge", "Si", "Si", "Si", "Si", "Ge", "Ge", "Ge", "Ge", "Si", "Si", "Si", "Si", "Ge", "Ge", "Ge", "Ge", "Si", "Si", "Si", "Si", "Ge", "Ge", "Ge", "Ge", "Si", "Si", "Si", "Si", "Ge", "Ge", "Ge", "Ge", "Si", "Si", "Si", "Si", "Ge", "Ge", "Ge", "Ge", "Si", "Si", "Si", "Si", "Ge", "Ge", "Ge", "Ge", "Ge", "Ge", "Ge", "Si", "Ge", "Si", "Si", "Si", "Ge", "Si", "Ge", "Si", "Ge", "Si", "Si", "Ge", "Ge", "Ge", "Si", "Ge", "Si", "Si", "Ge", "Si", "Ti", "Sb", "Sb", "Sb", "Ti", "Ti", "Ti", "Sb", "Sb", "Sb", "Sb", "Sb", "Sb", "Ti", "Ti", "Ti", "Sb", "Sb", "Sb", "Sb", "Sb", "Sb", "Ti", "Ti", "Ti", "Sb", "Sb", "Sb", "Sb", "Sb", "Sb", "Ti", "Ti", "Ti", "Sb", "Sb", "Sb", "Sb", "Sb", "Sb", "Ti", "Ti", "Ti", "Sb", "Sb", "Sb"], "cartesian_positions_angstrom": [[-10.548, 5.77, -16.898], [-0.108, 5.757, -16.826], [-5.334, 5.762, -16.748], [-1.408, 1.07, -16.516], [-2.71, 6.533, -16.333], [-7.936, 6.618, -16.35], [2.475, 3.628, -15.941], [-2.737, 3.579, -15.795], [-4.052, 9.14, -15.76], [0.009, 2.818, -14.761], [-5.297, 2.825, -14.569], [-6.489, 8.451, -14.495], [-7.825, 11.018, -14.295], [-1.176, 5.384, -14.098], [-6.572, 5.542, -14.086], [1.439, 6.386, -13.601], [-9.254, 6.457, -13.568], [-3.817, 6.124, -13.407], [-2.01, 8.311, -11.936], [-7.854, 4.3, -11.946], [-0.014, 4.12, -11.918], [-5.928, 8.437, -11.86], [-7.868, 9.902, -11.849], [-9.7, 8.349, -11.756], [-1.995, 2.682, -11.755], [-3.905, 4.116, -11.635], [-5.87, 6.951, -9.906], [-1.919, 6.927, -9.882], [-7.83, 5.545, -9.871], [-0.008, 5.466, -9.854], [-9.793, 6.946, -9.8], [-7.846, 11.115, -9.796], [-1.993, 1.348, -9.759], [-3.901, 5.576, -9.759], [-5.872, 8.323, -7.904], [-1.946, 8.314, -7.895], [-9.792, 8.321, -7.839], [-7.824, 4.167, -7.89], [-1.977, 2.768, -7.828], [-7.831, 9.712, -7.85], [-0.007, 4.145, -7.845], [-3.919, 4.176, -7.808], [-7.833, 5.536, -5.901], [-3.923, 5.563, -5.863], [0.007, -0.001, -5.882], [-0.006, 5.541, -5.887], [-5.881, 6.947, -5.91], [-1.955, 6.942, -5.902], [-9.792, 6.929, -5.882], [-1.961, 1.378, -5.874], [-5.881, 8.317, -3.921], [-5.881, 2.772, -3.921], [1.96, 2.772, -3.921], [-1.96, 2.772, -3.921], [-7.841, 4.158, -3.921], [-3.921, 4.158, -3.921], [-7.841, 9.703, -3.921], [0.0, 4.158, -3.921], [-7.841, 5.545, -1.96], [-3.921, 5.545, -1.96], [0.0, 0.0, -1.96], [0.0, 5.545, -1.96], [-5.881, 6.931, -1.96], [-1.96, 6.931, -1.96], [-9.802, 6.931, -1.96], [-1.96, 1.386, -1.96], [-5.881, 8.317, 0.0], [-5.881, 2.772, 0.0], [1.96, 2.772, 0.0], [-1.96, 2.772, 0.0], [-7.841, 4.158, 0.0], [-3.921, 4.158, 0.0], [-7.841, 9.703, 0.0], [0.0, 4.158, 0.0], [-7.841, 5.545, 1.96], [-3.921, 5.545, 1.96], [0.0, 0.0, 1.96], [0.0, 5.545, 1.96], [-5.881, 6.931, 1.96], [-1.96, 6.931, 1.96], [-9.802, 6.931, 1.96], [-1.96, 1.386, 1.96], [-5.881, 8.317, 3.921], [-5.881, 2.772, 3.921], [1.96, 2.772, 3.921], [-1.96, 2.772, 3.921], [-7.841, 4.158, 3.921], [-3.921, 4.158, 3.921], [-7.841, 9.703, 3.921], [0.0, 4.158, 3.921], [-7.826, 5.548, 5.877], [-3.952, 5.537, 5.884], [0.002, 0.003, 5.892], [0.002, 5.538, 5.891], [-5.885, 6.964, 5.917], [-1.974, 6.897, 5.857], [-9.79, 6.925, 5.876], [-1.959, 1.39, 5.894], [-3.98, 4.111, 7.818], [-7.803, 4.162, 7.834], [0.019, 4.15, 7.86], [-9.786, 8.324, 7.824], [-7.85, 9.747, 7.891], [-1.978, 2.796, 7.853], [-1.984, 8.227, 7.835], [-5.87, 8.369, 7.905], [-1.982, 6.72, 9.728], [-7.779, 5.592, 9.768], [-9.785, 6.894, 9.742], [-4.0, 5.448, 9.806], [-2.024, 1.482, 9.857], [3.858, 5.651, 9.839], [0.058, 5.482, 9.868], [-5.832, 7.003, 9.891], [-7.684, 4.198, 11.657], [-4.172, 4.084, 11.779], [-2.079, 8.084, 11.627], [-7.898, 9.796, 11.758], [-1.967, 2.938, 11.82], [-9.691, 8.208, 11.718], [0.121, 4.147, 11.892], [-5.9, 8.47, 11.923], [-5.847, 6.13, 12.984], [-3.182, 6.885, 13.69], [-8.475, 6.875, 13.659], [-2.039, 1.41, 13.856], [1.879, 4.071, 14.035], [-4.584, 9.434, 14.167], [-3.309, 3.944, 14.281], [-7.198, 10.265, 14.526], [-0.704, 4.708, 14.779], [-5.897, 4.42, 15.004], [0.57, 1.871, 15.717], [-0.659, 7.299, 16.063], [-5.938, 7.39, 15.711], [-8.568, 8.182, 16.334], [-3.332, 8.134, 16.529], [-1.997, 2.645, 16.489], [1.925, 5.198, 16.863], [-8.599, 5.21, 16.832], [-3.36, 5.202, 16.947], [-7.088, 9.993, 18.141], [-0.531, 4.465, 18.199], [-5.765, 4.441, 18.314], [-7.125, 7.01, 18.624], [-0.573, 1.47, 18.673], [-1.912, 7.009, 18.76], [-9.722, 7.83, 19.081], [-3.184, 2.286, 19.166], [-4.524, 7.836, 19.184], [-8.393, 4.874, 20.495], [2.086, 4.855, 20.453], [-3.156, 4.877, 20.523], [-5.784, 5.727, 20.938], [-10.985, 5.692, 20.905], [-0.515, 5.71, 20.908], [-7.13, 8.264, 21.404], [-0.573, 2.706, 21.354], [-5.839, 2.721, 21.417], [-9.548, 7.522, 22.72], [-3.014, 1.98, 22.681], [-4.352, 7.534, 22.759], [-9.603, 4.539, 23.254], [0.862, 4.532, 23.18], [-4.405, 4.55, 23.185], [3.481, 5.374, 23.634], [-1.766, 5.381, 23.592], [-6.998, 5.372, 23.718]]}, "structure_relaxed_in_r2scan": {"lattice_angstrom": [[3.921, 5.545, 0.0], [-11.762, 5.545, 0.0], [-1.643, 2.246, 41.726]], "species": ["Sb", "Sb", "Sb", "Ti", "Ti", "Ti", "Sb", "Sb", "Sb", "Sb", "Sb", "Sb", "Ti", "Ti", "Ti", "Sb", "Sb", "Sb", "Si", "Ge", "Ge", "Si", "Ge", "Si", "Si", "Ge", "Ge", "Ge", "Si", "Si", "Ge", "Si", "Ge", "Si", "Si", "Si", "Si", "Ge", "Si", "Ge", "Ge", "Ge", "Si", "Si", "Si", "Si", "Ge", "Ge", "Ge", "Ge", "Si", "Si", "Si", "Si", "Ge", "Ge", "Ge", "Ge", "Si", "Si", "Si", "Si", "Ge", "Ge", "Ge", "Ge", "Si", "Si", "Si", "Si", "Ge", "Ge", "Ge", "Ge", "Si", "Si", "Si", "Si", "Ge", "Ge", "Ge", "Ge", "Si", "Si", "Si", "Si", "Ge", "Ge", "Ge", "Ge", "Si", "Si", "Si", "Si", "Ge", "Ge", "Ge", "Ge", "Ge", "Ge", "Ge", "Si", "Ge", "Si", "Si", "Si", "Ge", "Si", "Ge", "Si", "Ge", "Si", "Si", "Ge", "Ge", "Ge", "Si", "Ge", "Si", "Si", "Ge", "Si", "Ti", "Sb", "Sb", "Sb", "Ti", "Ti", "Ti", "Sb", "Sb", "Sb", "Sb", "Sb", "Sb", "Ti", "Ti", "Ti", "Sb", "Sb", "Sb", "Sb", "Sb", "Sb", "Ti", "Ti", "Ti", "Sb", "Sb", "Sb", "Sb", "Sb", "Sb", "Ti", "Ti", "Ti", "Sb", "Sb", "Sb", "Sb", "Sb", "Sb", "Ti", "Ti", "Ti", "Sb", "Sb", "Sb"], "cartesian_positions_angstrom": [[-10.532, 5.774, -16.868], [-0.099, 5.766, -16.792], [-5.315, 5.768, -16.779], [-1.388, 1.098, -16.513], [-2.705, 6.556, -16.318], [-7.919, 6.636, -16.337], [2.481, 3.626, -15.946], [-2.734, 3.557, -15.784], [-4.081, 9.185, -15.808], [0.014, 2.832, -14.761], [-5.307, 2.85, -14.576], [-6.495, 8.474, -14.48], [-7.819, 11.038, -14.232], [-1.158, 5.398, -14.041], [-6.537, 5.58, -14.13], [1.464, 6.412, -13.612], [-9.243, 6.459, -13.572], [-3.791, 6.105, -13.4], [-2.023, 8.268, -11.904], [-7.826, 4.298, -11.957], [-0.039, 4.102, -11.896], [-5.924, 8.494, -11.807], [-7.893, 9.899, -11.822], [-9.721, 8.34, -11.724], [-2.004, 2.668, -11.706], [-3.928, 4.083, -11.623], [-5.864, 6.956, -9.896], [-1.927, 6.915, -9.853], [-7.828, 5.555, -9.872], [-0.015, 5.454, -9.833], [-9.805, 6.937, -9.782], [-7.858, 11.111, -9.768], [-2.004, 1.334, -9.73], [-3.905, 5.567, -9.756], [-5.873, 8.325, -7.895], [-1.95, 8.319, -7.883], [-9.792, 8.314, -7.826], [-7.826, 4.172, -7.896], [-1.987, 2.765, -7.814], [-7.836, 9.705, -7.838], [-0.012, 4.128, -7.836], [-3.923, 4.177, -7.806], [-7.832, 5.535, -5.902], [-3.925, 5.561, -5.863], [0.005, -0.004, -5.879], [-0.009, 5.535, -5.886], [-5.88, 6.948, -5.907], [-1.958, 6.942, -5.899], [-9.794, 6.926, -5.876], [-1.966, 1.374, -5.869], [-5.881, 8.317, -3.921], [-5.881, 2.772, -3.921], [1.96, 2.772, -3.921], [-1.96, 2.772, -3.921], [-7.841, 4.158, -3.921], [-3.921, 4.158, -3.921], [-7.841, 9.703, -3.921], [0.0, 4.158, -3.921], [-7.841, 5.545, -1.96], [-3.921, 5.545, -1.96], [0.0, 0.0, -1.96], [0.0, 5.545, -1.96], [-5.881, 6.931, -1.96], [-1.96, 6.931, -1.96], [-9.802, 6.931, -1.96], [-1.96, 1.386, -1.96], [-5.881, 8.317, 0.0], [-5.881, 2.772, 0.0], [1.96, 2.772, 0.0], [-1.96, 2.772, 0.0], [-7.841, 4.158, 0.0], [-3.921, 4.158, 0.0], [-7.841, 9.703, 0.0], [0.0, 4.158, 0.0], [-7.841, 5.545, 1.96], [-3.921, 5.545, 1.96], [0.0, 0.0, 1.96], [0.0, 5.545, 1.96], [-5.881, 6.931, 1.96], [-1.96, 6.931, 1.96], [-9.802, 6.931, 1.96], [-1.96, 1.386, 1.96], [-5.881, 8.317, 3.921], [-5.881, 2.772, 3.921], [1.96, 2.772, 3.921], [-1.96, 2.772, 3.921], [-7.841, 4.158, 3.921], [-3.921, 4.158, 3.921], [-7.841, 9.703, 3.921], [0.0, 4.158, 3.921], [-7.822, 5.54, 5.88], [-3.95, 5.53, 5.882], [0.004, 0.005, 5.884], [0.006, 5.536, 5.889], [-5.882, 6.961, 5.912], [-1.973, 6.894, 5.855], [-9.784, 6.922, 5.871], [-1.958, 1.394, 5.889], [-3.979, 4.104, 7.814], [-7.786, 4.155, 7.838], [0.029, 4.145, 7.853], [-9.777, 8.32, 7.815], [-7.847, 9.749, 7.875], [-1.972, 2.799, 7.844], [-1.973, 8.207, 7.837], [-5.863, 8.378, 7.886], [-1.96, 6.693, 9.733], [-7.756, 5.586, 9.768], [-9.762, 6.887, 9.725], [-3.993, 5.443, 9.789], [-2.017, 1.486, 9.838], [3.868, 5.662, 9.81], [0.092, 5.458, 9.864], [-5.816, 7.016, 9.871], [-7.65, 4.235, 11.7], [-4.167, 4.115, 11.789], [-2.059, 8.086, 11.606], [-7.85, 9.808, 11.717], [-1.951, 2.915, 11.804], [-9.631, 8.22, 11.678], [0.15, 4.115, 11.895], [-5.864, 8.485, 11.902], [-5.807, 6.19, 13.024], [-3.154, 6.906, 13.698], [-8.473, 6.869, 13.644], [-2.217, 1.377, 13.83], [1.873, 4.021, 14.052], [-4.616, 9.455, 14.204], [-3.301, 3.896, 14.302], [-7.238, 10.323, 14.457], [-0.72, 4.658, 14.782], [-5.917, 4.419, 14.99], [0.587, 1.874, 15.78], [-0.655, 7.277, 16.111], [-5.921, 7.389, 15.791], [-8.553, 8.207, 16.319], [-3.294, 8.116, 16.53], [-1.98, 2.609, 16.514], [1.926, 5.195, 16.874], [-8.63, 5.238, 16.815], [-3.344, 5.195, 16.95], [-7.081, 9.966, 18.184], [-0.533, 4.442, 18.228], [-5.783, 4.416, 18.279], [-7.149, 6.998, 18.624], [-0.576, 1.45, 18.694], [-1.92, 6.99, 18.772], [-9.729, 7.83, 19.069], [-3.197, 2.263, 19.166], [-4.54, 7.816, 19.167], [-8.405, 4.884, 20.472], [2.072, 4.884, 20.44], [-3.176, 4.893, 20.502], [-5.8, 5.746, 20.893], [-10.996, 5.704, 20.891], [-0.532, 5.739, 20.896], [-7.144, 8.291, 21.345], [-0.579, 2.734, 21.33], [-5.852, 2.75, 21.386], [-9.547, 7.538, 22.714], [-3.007, 1.995, 22.679], [-4.351, 7.542, 22.741], [-9.618, 4.573, 23.201], [0.837, 4.556, 23.152], [-4.427, 4.572, 23.155], [3.462, 5.397, 23.6], [-1.79, 5.434, 23.526], [-7.02, 5.393, 23.646]]}}], "notes_on_the_results": {"notes": ["the search could add or remove atoms at the chemical potentials given, as if from a reservoir, and the interface energy includes what that gained; had the two crystals been their only source, with pure elements left over, the same cells would give 1.07 J/m², or less if those elements reacted in turn"]}, "run_times": ["structure search with the learned potential PET-MAD, 6 runs (158 to 205 atoms): 741 to 932 s each on 16 vCPUs (AMD EPYC).", "r²SCAN relaxation in our DFT code, 3 runs (158 to 192 atoms): 135 to 579 s each on 16 vCPUs (AMD EPYC, Intel Xeon).", "r²SCAN single point in our DFT code (192 atoms): 884 s on 60 vCPUs (AMD EPYC).", "r²SCAN single point in our DFT code, 2 runs (158 to 168 atoms): 188 to 253 s each on 16 vCPUs (AMD EPYC, Intel Xeon)."]}